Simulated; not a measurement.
{"formula": "LiCeEuSe3", "space_group": "Cmcm", "property": "magnetic ground state among collinear orders", "method": {"name": "r²SCAN+rVV10", "program": "dft", "known_error": "On compounds of Ce, Yb and the actinides in our tests, it told rightly whether a magnet has a net moment or is an antiferromagnet in 29 of 41, and gave moments to 30 of 43 that have no magnetic order. Its competing phases and elements may have used any of our builds. Put on one zero, their energies agreed within 0.13 meV per atom in nine of ten, but about one magnetic run in fifty ended in another state."}, "notes": ["The moments are spins alone, and a site's is that within a sphere whose radius is about 0.4 of its atom's shortest bond.", "A label such as Se2 counts that element's sites, in the structure's order.", "r²SCAN leaves the 4f electron of trivalent Ce at the Fermi level, which can make an insulator a metal. A partly filled 4f shell has several states in r²SCAN, and a calculation can end in one that is up to 0.1 eV per atom above the lowest. r²SCAN can make the volume of a compound of divalent Eu 5% too small.", "r²SCAN puts europium's filled 4f states too high, so the real gap may be much wider than r²SCAN's.", "The moment on Ce is the spin alone, without the orbital moment, which opposes the spin and is usually larger."], "caution": "Some of these results are doubtful; see the notes after them.", "structure": {"cell": {"a": 4.2, "b": 13.302, "c": 11.082}, "sites": [["Li", "4c", 0, 0.4778, 0.25], ["Ce", "4a", 0, 0, 0], ["Eu", "4c", 0, 0.7536, 0.25], ["Se", "4c", 0, 0.0848, 0.25], ["Se", "8f", 0, 0.3574, 0.0771]], "relaxed_in": "r²SCAN+rVV10", "starting_structure": "a calculated one from the Open Quantum Materials Database"}, "values": {"magnetic_order": "ferromagnetic", "kind_of_order_is_decided_in_this_method": false, "net_moment_μB_per_formula_unit": 8.0, "magnetisation_T": 0.6, "site_moments_μB": {"Ce": 1.03, "Eu": 6.85, "Se2": -0.04}, "list_of_orders": [{"order": "spins opposed in none of the Ce–Ce pairs at 4.20 Å, none of the Ce–Eu pairs at 4.29 Å, all at 4.84 Å, none of the Ce–Ce pairs at 5.54 Å, all of the Eu–Eu pairs at 5.93 Å and none of the Ce–Eu pairs at 6.00 Å", "energy_meV_per_magnetic_atom": -55}, {"order": "spins opposed in none of the Ce–Ce pairs at 4.20 Å, half of the Ce–Eu pairs at 4.29 Å, half at 4.84 Å, all of the Ce–Ce pairs at 5.54 Å, all of the Eu–Eu pairs at 5.93 Å and half of the Ce–Eu pairs at 6.00 Å", "energy_meV_per_magnetic_atom": -55}, {"order": "spins opposed in none of the Ce–Ce pairs at 4.20 Å, half of the Ce–Eu pairs at 4.29 Å, half at 4.84 Å, all of the Ce–Ce pairs at 5.54 Å, none of the Eu–Eu pairs at 5.93 Å and half of the Ce–Eu pairs at 6.00 Å", "energy_meV_per_magnetic_atom": -54}, {"order": "spins opposed in all of the Ce–Ce pairs at 4.20 Å, none of the Ce–Eu pairs at 4.29 Å, half at 4.84 Å, none of the Ce–Ce pairs at 5.54 Å, half of the Eu–Eu pairs at 5.93 Å and all of the Ce–Eu pairs at 6.00 Å", "energy_meV_per_magnetic_atom": -53}, {"order": "Ce opposed to Eu (spins opposed in none of the Ce–Ce pairs at 4.20 Å, all of the Ce–Eu pairs at 4.29 Å, all at 4.84 Å, none of the Ce–Ce pairs at 5.54 Å, none of the Eu–Eu pairs at 5.93 Å and all of the Ce–Eu pairs at 6.00 Å)", "energy_meV_per_magnetic_atom": -51}, {"order": "parallel spins", "energy_meV_per_magnetic_atom": 0}]}, "ground_state": {"method": "r²SCAN+rVV10", "program": "dft", "energy_above_hull_meV_per_atom": 60}, "notes_on_the_results": {"notes": ["By their coarse meshes of k-points, the list's energies can be several meV off.", "The magnetic order is undecided, since the states that were compared may fill their orbitals differently. The values are for the one that ends lowest. The pairs that Se bridges at over 140° are Ce–Se–Eu at 6.00 Å (158°).", "This is the lowest state found from 11 collinear starts. The list's distances and energies, per Ce or Eu atom, are from rougher runs with fewer k-points, on the structure relaxed from parallel spins. With the full k-points, and relaxed only where that promised a gain, the best other state (spins opposed in none of the Ce–Ce pairs at 4.20 Å, half of Ce–Eu at 4.29 Å, half at 4.84 Å, all of Ce–Ce at 5.54 Å, all of Eu–Eu at 5.93 Å and half of Ce–Eu at 6.00 Å) lies 3.5 meV per Ce or Eu atom higher. The list leaves out further states, from −53 up.", "Started afresh as the opposed orders were, parallel spins lie at −16.0 meV per Ce or Eu atom too, with another filling of the orbitals. So the differences from parallel spins in the list aren't couplings of the spins, and the order is in doubt."]}}